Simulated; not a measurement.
{"material": "amorphous Ti₅₇Te₄₃ oxide", "nominal_atomic_percent": {"O": 66.67, "Te": 14.33, "Ti": 19.0}, "how_its_cells_were_made": "The learned potential PET-MAD-S 1.6 cooled 6 melts of about 100 atoms (starting temperature 2800 to 3400 K) at 62 to 75 K/ps, with its pressure corrected to DFT's, to 45% of their starting temperature, and then to 300 K in a few ps. VASP, in r²SCAN+rVV10 without spin, then relaxed each glass's atoms and volume at 0 K. Springs kept the hot anions from pairing. So fast a quench leaves more disorder than a real glass has, and the composition may really crystallise or unmix.", "cells": 6, "density": {"method": "The volume that VASP's r²SCAN+rVV10 gave after the learned potential's quench.", "known_error": "It was 4% from the measured density (root mean square) in 45 oxide glasses and dense films.", "g_per_cm3": 4.7}, "thermal_conductivity": {"method": "Calculated by the harmonic theory of Allen and Feldman, in r²SCAN+rVV10 without spin, by our plane-wave PAW DFT code. That relaxed each cell's atoms again at its volume, to 0.003 eV/Å, and found its force constants by perturbation theory, at 500 eV and Γ. They were interpolated to 4×4×4 wavevectors, with the long-ranged forces of the Born charges. A mode's diffusivity sums its couplings to the others by the heat flux, and we gave that sum's delta function a Gaussian's standard deviation of 1.1 meV, which is four spacings of the lower half of the modes. The modes have Bose–Einstein statistics, and the structure is frozen at every temperature. Anharmonicity, the long free paths of sound waves, any electrons' heat and a film's interfaces are left out.", "known_error": "It usually reads low, and it failed its check on films. For about 55 bulk oxide glasses at room temperature, it gave a median 0.8 of the measured value, and 0.65 to 1.1 for eight in ten. About a quarter of those were measured as diffusivities, which we multiplied by our own heat capacities. For 19 oxide and nitride films the median was 0.8 too, but that range was 0.5 to 1.6, and it predicted the changes between one laboratory's films no better than assuming none. In–Zn and In–Ga–Zn oxides read 0.45 to 0.75, and no oxide of Hf or Zr could be checked. Other temperatures are nearly unchecked, and the cold values can be much lower still, as Si₃N₄'s was at 100 K.", "numerical_tests": "In tests on three to fourteen oxide cells each, other k-points, a higher cutoff or HSE06 moved the value at 300 K by under 2%. Twice the atoms moved Al₂O₃'s by 2%, and SiO₂'s by −1 ± 8%. VASP's force constants, with our own sum, agreed within 3% in two cells.", "cautions": ["Some of these results are doubtful; see the notes after them."], "at_300_k_w_per_m_k": 0.749, "its_standard_error_over_the_cells": 0.01, "by_cell_at_300_k_w_per_m_k": {"1": 0.73, "2": 0.735, "3": 0.756, "4": 0.767, "5": 0.8, "6": 0.705}, "thermal_diffusivity_at_300_k_mm2_per_s": 0.324, "by_temperature_w_per_m_k": {"100 K": 0.36, "150 K": 0.506, "200 K": 0.613, "250 K": 0.692, "300 K": 0.749, "400 K": 0.822, "500 K": 0.864, "600 K": 0.889}, "notes_on_the_results": {"cautions": ["In cells 2 and 6, some interpolated modes away from Γ are imaginary, and are left out."]}}, "minimum_thermal_conductivity": {"method": "Cahill and Pohl's formula, for comparison, with the speeds of sound from Voigt's averages of VASP's r²SCAN+rVV10 elastic constants. For those a learned potential proposed how the ions follow a strain.", "known_error": "For about 75 oxides and nitrides, the value at 300 K was a median 1.0 times the measured one, and 0.7 to 1.6 for eight in ten. Such cells' Young's moduli average about a fifth under the measured ones, so the speeds are probably a tenth low.", "longitudinal_and_transverse_speeds_km_per_s": [4.35, 2.48], "at_300_k_w_per_m_k": 0.84, "at_high_temperature_w_per_m_k": 0.92}, "thermodynamics": {"method": "Our harmonic sums over the same r²SCAN+rVV10 modes of our DFT code, at constant volume.", "known_error": "They weren't checked against measurements. They leave out anharmonicity, expansion, the glass transition and the configurational entropy.", "heat_capacity_j_per_g_k": {"100 K": 0.205, "150 K": 0.307, "200 K": 0.387, "250 K": 0.447, "300 K": 0.492, "400 K": 0.549, "500 K": 0.582, "600 K": 0.602}, "vibrational_entropy_at_300_k_j_per_k_and_mole_of_atoms": 20.0, "zero_point_energy_mev_per_atom": 69.2}, "vibrations": {"method": "Our sums over the same harmonic r²SCAN+rVV10 modes and Allen–Feldman diffusivities of our DFT code, with the cells pooled. A participation ratio is 1 where all atoms share a mode's energy equally.", "known_error": "They weren't checked against measurements. In four cells of various glasses, VASP's wavenumbers agreed within about 5 cm⁻¹ (root mean square). So small a cell describes the lowest band poorly, and overstates a localised mode's participation ratio.", "columns": ["per cent of the modes", "their mean diffusivity in mm²/s", "per cent of the conductivity at 300 K", "their mean participation ratio at Γ", "per cent of the infrared intensity at Γ, by the Born charges of every cell"], "by_wavenumber_per_cm": {"0 to 50": [2.3, 0.685, 6.4, 0.17, 0.1], "50 to 100": [7.8, 0.413, 13.1, 0.24, 1.1], "100 to 150": [8.1, 0.35, 11.4, 0.33, 2.2], "150 to 200": [8.7, 0.339, 11.4, 0.45, 3.9], "200 to 250": [8.9, 0.336, 11.2, 0.45, 6.5], "250 to 300": [8.5, 0.318, 9.6, 0.44, 7.0], "300 to 350": [7.9, 0.305, 8.2, 0.43, 9.3], "350 to 400": [6.9, 0.272, 5.9, 0.38, 8.2], "400 to 450": [6.6, 0.253, 4.9, 0.35, 9.9], "450 to 500": [6.3, 0.244, 4.2, 0.32, 10.3], "500 to 550": [4.9, 0.259, 3.1, 0.27, 9.6], "550 to 600": [4.2, 0.254, 2.4, 0.26, 6.4], "600 to 650": [5.0, 0.233, 2.4, 0.25, 9.8], "650 to 700": [3.2, 0.221, 1.3, 0.24, 5.0], "700 to 750": [2.8, 0.336, 1.5, 0.26, 3.3], "750 to 800": [3.3, 0.31, 1.5, 0.23, 3.3], "800 to 850": [2.7, 0.279, 1.0, 0.2, 2.3], "850 to 900": [1.5, 0.217, 0.4, 0.09, 1.4], "900 to 950": [0.5, 0.083, 0.0, 0.07, 0.3]}}, "dielectric_response": {"method": "Perturbation theory in r²SCAN+rVV10 by our DFT code, on a shifted 2×2×2 mesh, with the ions' part from the harmonic modes at Γ. One soft mode can dominate that part in a cell, so these are medians over every cell.", "known_error": "These weren't themselves checked against measurements. In 356 oxide cells both constants were a median 2% above those of a method in VASP, whose static constant erred by about 25% against measured oxides. That one was 1.6 to 1.8 times too high for five of nine films with much La or Zr, and only 0.4 to 0.6 of the four highest measured constants, those of Nb₂O₅, SrTa₂O₆, LaLuO₃ and a bismuth borate.", "electronic_dielectric_constant": 5.08, "static_dielectric_constant": 26.4, "mean_born_charges_e": {"O": -2.47, "Te": 4.55, "Ti": 5.24}}, "run_times": ["r²SCAN+rVV10 relaxation, perturbation theory with a field and Allen–Feldman sums in our DFT code, 6 runs (99 to 102 atoms): 621 to 754 s each on 16 vCPUs (AMD EPYC)."]}